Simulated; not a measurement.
{"formula": "Cd(H2PO2)2", "space_group": "C2/c", "property": "Bader charges", "method": {"name": "r²SCAN+rVV10, with Bader's analysis of the density", "program": "our DFT code", "known_error": "In our tests on over 100 crystals, our DFT code's and VASP's mean charges of an element differed by 0.01 e in the median, and by about 0.3 e at most, in perchlorates, where our DFT code's match a calculation with all the electrons."}, "notes": ["A Bader charge is not an oxidation state: in a salt it's usually smaller, and in an alloy it also counts how the atoms share the space.", "Our own script averages the atoms' charges, and gives any maximum of the density on a bond between two like atoms of a non-metal or metalloid to those atoms.", "The remaining notes are on the crystal's structure and ground state.", "The gap in r²SCAN+rVV10 is typically 20 to 30% too narrow, by our tests."], "structure": {"cell": {"a": 15.118, "b": 5.468, "c": 6.397, "beta": 103.09}, "sites": [["Cd", "4e", 0, 0.1759, 0.25], ["H", "8f", 0.1706, 0.2114, 0.9423], ["H", "8f", 0.2215, 0.3005, 0.6512], ["P", "8f", 0.1427, 0.3095, 0.734], ["O", "8f", 0.0727, 0.1322, 0.6077], ["O", "8f", 0.1153, 0.4272, 0.246]], "relaxed_in": "r²SCAN+rVV10", "starting_structure": "a measured one from the Crystallography Open Database"}, "values": {"mean_charges_e": {"Cd": 1.47, "H": -0.57, "P": 3.43, "O": -1.51}, "mean_basin_volumes_Å3": {"Cd": 14.7, "H": 9.7, "P": 4.8, "O": 16.4}}, "ground_state": {"method": "r²SCAN+rVV10", "program": "our DFT code", "energy_above_hull_meV_per_atom": 50, "magnetic_order": "none"}, "run_times": {"this_property": ["Our DFT code, r²SCAN+rVV10 single point with Bader charges (22 atoms, 200 k-points): 14 s on 16 vCPUs (AMD EPYC)."]}}